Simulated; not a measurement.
{"formula": "Sc2Ru5Si3", "space_group": "Cmc2_1", "property": "Mössbauer parameters", "of": {"nucleus": "99Ru"}, "method": {"name": "r²SCAN", "program": "dft", "known_error": "In our tests its isomer shifts missed 11 measured ones by 0.06 mm/s on average, of a range of 1.9."}, "notes": ["The parameters are for atoms at rest. Velocities are for the γ ray of 89.4 keV. The coupling is eQVzz, for the excited level's tabulated quadrupole moment Q of +231 mb (Stone, IAEA, INDC(NDS)-0833, 2021). A site's number counts its element's sites in the structure's order.", "The isomer shift is against Ru metal, from the density at the nucleus by a straight line that is fitted to the measured shifts of 11 sites. Four of those are complex ions, which we calculated in salts of our own choice. We haven't compared this nucleus's calculated couplings with measured ones."], "caution": "The crystal's structure or ground state is in some doubt; see the notes after the results.", "values": {"sites": {"Ru1": {"isomer_shift_mm_per_s": -0.2, "quadrupole_coupling_mm_per_s": -0.22, "Vzz_1e21_V_per_m2": -2.86, "asymmetry": 0.72, "Vzz_axis": "along a"}, "Ru2": {"isomer_shift_mm_per_s": -0.25, "quadrupole_coupling_mm_per_s": 0.35, "Vzz_1e21_V_per_m2": 4.58, "asymmetry": 0.44, "Vzz_axis": "at 87° to its shortest bond (to Si)"}, "Ru3": {"isomer_shift_mm_per_s": -0.25, "quadrupole_coupling_mm_per_s": 0.35, "Vzz_1e21_V_per_m2": 4.51, "asymmetry": 0.22, "Vzz_axis": "at 55° to its shortest bond (to Si)"}, "Ru4": {"isomer_shift_mm_per_s": -0.44, "quadrupole_coupling_mm_per_s": -0.23, "Vzz_1e21_V_per_m2": -3.01, "asymmetry": 0.34, "Vzz_axis": "towards a neighbouring Si"}, "Ru5": {"isomer_shift_mm_per_s": -0.21, "quadrupole_coupling_mm_per_s": 0.4, "Vzz_1e21_V_per_m2": 5.13, "asymmetry": 0.54, "Vzz_axis": "at 44° to its shortest bond (to Si)"}}, "mean_isomer_shift_mm_per_s": -0.27}, "structure": {"cell": {"a": 4.055, "b": 23.62, "c": 6.103}, "sites": [["Sc", "4a", 0, 0.0151, 0], ["Sc", "4a", 0, 0.3252, 0.0104], ["Ru", "4a", 0, 0.0985, 0.3485], ["Ru", "4a", 0, 0.2047, 0.2357], ["Ru", "4a", 0, 0.2076, 0.8069], ["Ru", "4a", 0, 0.3733, 0.5054], ["Ru", "4a", 0, 0.4454, 0.1642], ["Si", "4a", 0, 0.1095, 0.7498], ["Si", "4a", 0, 0.2737, 0.5191], ["Si", "4a", 0, 0.4515, 0.7749]], "relaxed_in": "r²SCAN", "starting_structure": "a calculated one from the Alexandria database"}, "ground_state": {"method": "r²SCAN", "program": "dft", "energy_above_hull_meV_per_atom": 84, "magnetic_order": "none"}, "notes_on_the_results": {"notes": ["By Löwdin's projections, Ru2's d orbitals hold 7.46 electrons, and dxy + dx²−y² − (dxz + dyz)/2 − dz² is +0.07, with z along the axis of Vzz; Ru3's d orbitals hold 7.55 electrons, and dxy + dx²−y² − (dxz + dyz)/2 − dz² is 0.00, with z along the axis of Vzz; Ru5's d orbitals hold 7.52 electrons, and dxy + dx²−y² − (dxz + dyz)/2 − dz² is +0.03, with z along the axis of Vzz. These counts move charge from anions to cations, so they compare only between sites with like neighbours, and to about 0.03 electron. A positive imbalance makes Vzz more positive, but uneven p orbitals, which aren't counted, often outweigh it.", "The remaining notes are on the crystal's structure and ground state.", "The crystal lies 84 meV per atom above another structure of this formula, one built by analogy with a form of Sc₂Ru₅GeSi₂, in space group P4/mbm."]}, "run_times": {"this_property": ["r²SCAN single point with electric field gradients, 2 runs (20 atoms): 29 s (336 k-points) and 52 s (640 k-points) on 16 vCPUs (AMD EPYC).", "r²SCAN single point (20 atoms, 336 k-points): 40 s on 16 vCPUs (AMD EPYC).", "Together these used 32 vCPU-minutes."]}}